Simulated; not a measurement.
{"formula": "Zn4P6N12S", "space_group": "I-43m", "property": "point defect", "of": {"defect": "N vacancy"}, "method": {"name": "r²SCAN supercell at one k-point, searched from several starting structures in PBEsol, corrected for its size, and set against HSE06's band edges", "program": "VASP 6.6.1, with our DFT code for the band edges and the permittivity, and pydefect 0.10.1 for the correction", "known_error": "Seven anion vacancies' levels were 0.6 eV from measured ones on average; formation energies were 0.5 eV off for Schottky and Frenkel pairs, nearly all in halides, and a like calculation of neutral oxygen vacancies was 0.8 eV off."}, "notes": ["The remaining notes are on the crystal's structure and ground state.", "The gap in r²SCAN is typically 20 to 30% too narrow, by our tests."], "caution": "Some of these results are doubtful; see the notes after them.", "structure": {"cell": {"a": 8.176}, "sites": [["Zn", "8c", 0.1658, 0.1658, 0.1658], ["P", "12d", 0.25, 0.5, 0], ["N", "24g", 0.1401, 0.1401, 0.41], ["S", "2a", 0, 0, 0]], "relaxed_in": "r²SCAN", "starting_structure": "a calculated one from the Materials Project"}, "values": {"host_band_gap_eV": 5.83, "stable_charges": [3, 1, -1, -2, -3], "further_charges_may_be_stable": true, "transition_levels": [{"charges": "+3/+1", "above_valence_band_eV": 0.34, "below_conduction_band_eV": 5.48}, {"charges": "+1/-1", "above_valence_band_eV": 3.07, "below_conduction_band_eV": 2.75}, {"charges": "-1/-2", "above_valence_band_eV": 5.45, "below_conduction_band_eV": 0.38}, {"charges": "-2/-3", "above_valence_band_eV": 5.76, "below_conduction_band_eV": 0.07}], "formation_energy_with_fermi_level_at_valence_band_top_eV": {"+3": -0.64, "+1": 0.04, "0": 3.14, "-1": 6.19, "-2": 11.63, "-3": 17.39}, "formation_energy_with_fermi_level_in_mid_gap_eV": 2.96, "growth_for_these_energies": {"chemical_potentials_from_elements_at_0_K_eV": {"N": -0.91}, "in_equilibrium_with": ["solid ZnS from the Materials Project", "solid ZnP₂ from the Materials Project"]}, "unpaired_electrons": {"+3": 0, "+1": 0, "-1": 0, "-2": 1, "-3": 0}, "capture_of_a_carrier": {"charge_before": -1, "captures": "hole", "zero_phonon_line_eV": 3.05, "relaxation_energy_eV": 0.81, "mean_phonon_energy_meV": 76, "huang_rhys_factor": null, "classical_barrier_to_nonradiative_capture_eV": 1.54, "emission_peak_if_radiative_eV": 2.23, "emission_width_at_300_K_eV": 0.62}}, "ground_state": {"method": "r²SCAN", "program": "our DFT code", "energy_above_hull_meV_per_atom": 0, "magnetic_order": "none"}, "notes_on_the_results": {"notes": ["Charges from +3 to −3 were calculated, in a supercell of 92 atoms whose images lie 11.6 Å apart. There, at one mean-value k-point, away from Γ, VASP relaxed 19 defect structures with PBEsol, and then, with r²SCAN, the best at each charge that the defect held. A relaxation stops, often at its first step in the second functional, once it is predicted to gain under 4 meV more in the first or 8 meV in the second, and that gain is counted. One that runs out of steps may have up to 50 meV left. The size correction (after Kumagai and Oba) uses a static permittivity of 8.1.", "Aligned by the mean electrostatic potential, HSE06's valence-band top lies 0.68 eV below r²SCAN's, and its conduction-band bottom 0.34 eV above r²SCAN's, whose gap is 4.81 eV with the supercell's settings. Unless it is said below, a deep level stays put while those edges move, so its depth changes by that edge's shift.", "The level (+3/+1) takes more than one electron at once (negative U), and there the charge +2 lies 1.50 eV higher. The level (+1/−1) takes more than one electron at once, but there the charge 0 lies 0.03 eV higher, so near that a negative U isn't shown.", "At a charge of +3, its 2 nearest P (at first 1.63 Å away) move about 0.45 Å outwards. At a charge of +1, its 2 nearest P (at first 1.63 Å away) move about 0.1 Å inwards. At a charge of −1, its 2 nearest P (at first 1.63 Å away) move about 0.1 Å outwards. At a charge of −2, with one unpaired electron and 42% of the atoms' spin on one Zn, its 2 nearest P (at first 1.63 Å away) move by under 0.05 Å on average. At a charge of −3, its 2 nearest P (at first 1.63 Å away) move about 0.1 Å inwards.", "By these energies the crystal can't form from N₂ at 1000 K and 1 bar (−1.03 eV for N), so the growth that needs the least of that gas is taken, whether or not it is the best.", "At a charge of −1 the defect can capture a hole from the valence-band top, which frees 3.05 eV. The atoms then move, by 7.0 amu^½ Å in mass-weighted distance, and give 0.81 eV to phonons, so the emission peaks at 2.23 eV. Of that relaxation, 0.21 eV is the correction for the cell's size, mostly for the ions' polarisation beyond it. The motion and its forces are only those within the cell. By the forces that set off that motion, the phonons' mean energy is 76 meV, and so the Huang–Rhys factor is 11. That makes the band 0.58 eV wide at half its height in the cold, and 0.62 eV at 300 K. The two states' parabolas cross 1.5 eV up, which is the classical barrier to capture without light. Any error in HSE06's gap passes into these energies. This capture is at the level (0/−1), 3.05 eV above the valence-band top and 2.78 eV below the conduction-band bottom. That isn't among the levels above, since the state at a charge of 0 misses being stable by 0.03 eV where it comes nearest. In that state, with one unpaired electron and 58% of the atoms' spin on two P, its 2 nearest P (at first 1.63 Å away) move by under 0.05 Å on average. Stiff modes rule the phonons' mean energy, and far softer ones the atoms' motion, so that Huang–Rhys factor can't be trusted. The hole is taken from its band's edge, though by this method it first traps itself in this crystal, by perhaps 0.22 eV, which would lower the zero-phonon line by as much. In our tests in GaN, this method's emission peaks were 0.15 to 0.9 eV too low.", "That near the conduction-band bottom, and at so high a charge, (−2/−3) may not lie in the gap at all, given the error of the correction for the cell's size.", "With the Fermi level at the valence-band top, S on N's site and a distant vacancy of S together cost 0.5 eV less, so there this vacancy may turn into such a pair.", "With the Fermi level at the valence-band top, the formation energy is 1.20 eV at a charge of +2. By these runs that charge is never stable.", "With the Fermi level less than 0.21 eV above the valence-band top, or less than 0.03 eV below the conduction-band bottom, its energy is below zero, so it would form until it had pushed the Fermi level back.", "The size correction reaches 2.2 eV, so the energy at a charge of +3 and −3 is less sure. The level (+3/+1) lies inside r²SCAN's own valence band, and would leave the gap if it moved with that edge to HSE06's. The level (−2/−3) lies inside r²SCAN's own conduction band, and would leave the gap if it moved with that edge to HSE06's. By this method, the last hole at a charge of +3 is bound hardly more deeply, if at all, than one that traps itself in the perfect crystal, which gains perhaps 0.22 eV with its self-interaction avoided. So it may belong or pass to the host, and that charge may not be stable. HSE06 often makes so wide a gap too narrow, by a few tenths of an eV or, in the widest, by over 2 eV, so levels may lie further from one edge or both than is given, and one just inside the true gap may be missed. The edges' error also passes into the formation energies of charged states, and of those with a shallow or localised carrier."]}, "run_times": {"this_property": ["Our DFT code, r²SCAN single point (23 atoms, 32 k-points): 10 s on 4 vCPUs (AMD EPYC).", "Our DFT code, HSE06 single point with band energies (23 atoms, 3×3×3 k-mesh, bands at 4 k-points): 62 s on 16 vCPUs (AMD EPYC).", "Our DFT code, r²SCAN single point with band energies (23 atoms, 4×4×4 k-mesh, bands at 4 k-points): 13 s on 4 vCPUs (AMD EPYC).", "Our DFT code, r²SCAN DFPT Γ-point phonons, permittivity and Born charges with their ground state (23 atoms, 32 k-points, further k-points of its own for the field's response): 43 s on 16 vCPUs (AMD EPYC).", "pydefect, finite-size charge corrections, 23 runs: 2 to 3 s each on 4 vCPUs, summing to 57 s.", "Its runs, timed or not, include those on the perfect crystal, and any on an element, but not those behind its hull of competing phases."]}}